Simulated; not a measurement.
{"formula": "TiRuP", "space_group": "P-62m", "property": "pair of antisites", "of": {"defect": "Ru and Ti on each other's sites", "charge": 0}, "method": {"name": "r²SCAN supercell, relaxed in a fixed cell", "program": "dft", "known_error": "It wasn't checked against measurement; in our tests larger cells changed it by up to 0.52 eV, and may change it by more where the two atoms aren't neighbours or leave their sites."}, "notes": ["Two nearby atoms of unlike elements, from among Ru and Ti, were exchanged in a supercell of 54 atoms that repeats every 9.6 Å, and all atoms were relaxed in the fixed cell.", "The remaining notes are on the crystal's structure and ground state.", "A real form can lie above another if it is made at high pressure or temperature. DFT can also misrank two forms, as r²SCAN puts rutile above anatase, and hcp Co above bcc."], "caution": "The crystal's structure or ground state is in some doubt; see the notes after the results.", "values": {"energy_to_exchange_two_nearby_atoms_eV": 1.7}, "structure": {"cell": {"a": 6.223, "c": 3.663}, "sites": [["Ti", "3f", 0.4173, 0, 0], ["Ru", "3g", 0.7489, 0, 0.5], ["P", "1a", 0, 0, 0], ["P", "2d", "1/3", "2/3", 0.5]], "relaxed_in": "r²SCAN", "starting_structure": "a calculated one from the Materials Project"}, "ground_state": {"method": "r²SCAN", "program": "dft", "energy_above_hull_meV_per_atom": 12, "magnetic_order": "none"}, "notes_on_the_results": {"notes": ["The cheapest pair is Ru–Ti (2.91 Å), whose exchange takes 1.70 eV.", "The mean distance to the atoms that were nearest to each site goes from 2.39 to 2.45 Å with Ti on Ru's site (4 P) and from 2.65 to 2.69 Å with Ru on Ti's site (2 Ru and 5 P, which end at 2.38 to 2.99 Å). Those atoms are each site's nearest before the swap, and needn't be so afterwards. The distances that shorten by 0.4 Å or more, to under 3.6 Å, are 1 Ru–Ru from 3.66 to 3.03 Å and 1 Ru–Ti from 3.66 to 3.26 Å.", "The swap is set against the supercell relaxed without it, which lies 0.12 eV under the undistorted crystal. A learned potential (PET-OMat) gave DFT its first guesses, and found no other low minimum by pushing the atoms around this pair, leaving aside any in which it goes back. Also relaxed: Ru–Ti (2.76 Å), 0.09 eV higher.", "The remaining notes are on the crystal's structure and ground state.", "The crystal lies 12 meV per atom above another structure of this formula, one built by analogy with a form of TiFeP, in space group Pnma."]}, "run_times": {"this_property": ["The learned potential PET-OMat, relaxations of a supercell with an antisite pair (54 atoms, 2 defect positions): 27 s on 16 vCPUs (AMD EPYC).", "r²SCAN relaxation in a fixed cell, 3 runs (54 atoms, 3×3×3 k-mesh): from 43 s (6 steps) to 2.1 min (11 steps) on 16 vCPUs (AMD EPYC), summing to 4.6 min.", "r²SCAN single point, 7 runs (54 atoms): from 80 s (3×3×3 k-mesh, spin-polarised) to 4.2 min (243 k-points) on 16 vCPUs (AMD EPYC), summing to 16 min.", "r²SCAN single point, 2 runs (9 atoms): 9 s (162 k-points) and 23 s (1,458 k-points) on 4 vCPUs (AMD EPYC).", "Together these used 5.8 vCPU-hours.", "Its runs, timed or not, include those on the perfect crystal."]}}